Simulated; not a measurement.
{"formula": "Mn5VCl12", "space_group": "C2/m", "property": "orbital make-up of the electronic states", "method": {"name": "r²SCAN+U+rVV10 (U = 1.7 eV on Mn and 1 eV on V), with Löwdin's projections of the states", "program": "our DFT code", "known_error": "In our tests on eleven compounds of Cr to Ni, VASP's U, which acts on other orbitals than our DFT code's, gave the d states 1 to 9 points more of the valence edge, in one made the lowest empty state another band's, and moved the d states' centre up by up to 0.4 eV and the anion's p down by up to 0.6 in the five where those were compared, while another choice of orbitals often changes a share by 10 to 60% of itself."}, "notes": ["Our DFT code projects the states on free atoms' orbitals, made orthogonal by Löwdin's method, and our own script averages over energy, so counts and shares are approximate.", "A shell's centre is the mean energy of the middle 80% of its filled states, over all its element's atoms, and its marks are the means around their 10% and 90% points. Its count includes its share of the bonds, so a formally empty shell has one too.", "Energies are from the valence-band top, and states are counted down to −12 eV, or −17 for V 3d and Cl 3p. A shell may have gaps between its marks, so its centre is a mean and needn't be a level. Weight in a distant band can pull a mark far out, and the centre too.", "The U lowers the filled states of the shell that it acts on and raises the empty ones, so these figures depend on its size.", "The shares of the highest filled and the lowest empty state are means over any states that are degenerate with them. Those within 0.3 eV can differ, since a flatter band nearby can outweigh that state.", "The rest of the states lies in shells that aren't named, such as most elements' outer s, or in no orbital, as between the atoms. Most metals' empty p shells aren't projected on, so their neighbours' counts and shares take in part of that weight.", "The remaining notes are on the crystal's structure and ground state.", "In our tests on five chlorides and bromides, the gap in r²SCAN with a U was up to 1.5 eV too narrow.", "r²SCAN+U+rVV10 can choose the wrong magnetic order, or give one to a crystal that really has none."], "caution": "The crystal's structure or ground state is in some doubt; see the notes after the results.", "structure": {"cell": {"a": 6.357, "b": 11.011, "c": 11.826, "beta": 100.32}, "sites": [["Mn", "2a", 0, 0, 0], ["Mn", "4g", 0, 0.3333, 0], ["Mn", "4h", 0, 0.1667, 0.5], ["V", "2d", 0, 0.5, 0.5], ["Cl", "4i", 0.2113, 0, 0.619], ["Cl", "4i", 0.3733, 0, 0.1202], ["Cl", "8j", 0.2038, 0.3358, 0.619], ["Cl", "8j", 0.1265, 0.1667, 0.8795]], "relaxed_in": "r²SCAN+U+rVV10 (U = 1.7 eV on Mn and 1 eV on V)", "starting_structure": "a guess, made by putting other elements into another crystal's structure, and relaxing or resizing it with learned potentials"}, "values": {"filled_shells": {"Mn 3d": {"electrons_per_atom": 5.2, "centre_eV": -3.83, "lower_mark_eV": -5.3, "upper_mark_eV": -1.7}, "V 3d": {"electrons_per_atom": 3.6, "centre_eV": -0.78, "lower_mark_eV": -4.3, "upper_mark_eV": 0.0}, "Cl 3p": {"electrons_per_atom": 5.6, "centre_eV": -3.68, "lower_mark_eV": -5.2, "upper_mark_eV": -2.0}}, "shares_within_0.3_eV_of_the_valence_band_top_percent": {"V 3d": 88, "Cl 3p": 10, "Mn 3d": 1, "the rest": 1}, "shares_within_0.3_eV_of_the_conduction_band_bottom_percent": {"Mn 3d": 87, "Cl 3p": 2, "the rest": 11}, "shares_of_the_highest_filled_state_percent": {"V 3d": 86, "Cl 3p": 11, "Mn 3d": 1, "the rest": 1}, "shares_of_the_lowest_empty_state_percent": {"Mn 3d": 86, "Cl 3p": 2, "the rest": 12}, "other_spins_edge_below_the_valence_band_top_eV": 1.14, "other_spins_edge_above_the_conduction_band_bottom_eV": 0.39, "top_and_bottom_have_opposite_spins": true}, "ground_state": {"method": "r²SCAN+U+rVV10", "program": "our DFT code", "energy_above_hull_meV_per_atom": 0, "magnetic_order": "ferrimagnetic", "kind_of_order_is_decided_in_this_method": false}, "notes_on_the_results": {"notes": ["The remaining notes are on the crystal's structure and ground state.", "The magnetic order is undecided, since the lowest states are too close to rank with confidence."]}, "run_times": {"this_property": ["Our DFT code, r²SCAN+U+rVV10 single point with density of states (18 atoms, 75 k-points, 500-point k-mesh for the density of states, spin-polarised): 1.7 min on 16 vCPUs (Intel Xeon)."]}}